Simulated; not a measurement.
{"formula": "Na2GeTeS4", "space_group": "I-4", "property": "orbital make-up of the electronic states", "method": {"name": "r²SCAN, with Löwdin's projections of the states", "program": "our DFT code", "known_error": "In our tests on 61 crystals, our DFT code and VASP agreed within 0.05 eV on a centre and 1 point on a share nine times in ten, but another choice of orbitals often changes a share by 10 to 60% of itself, and typically moves a centre by 0.1 eV, or by 0.3 for an early metal's d and 0.7 for a metal's p."}, "notes": ["Our DFT code projects the states on free atoms' orbitals, made orthogonal by Löwdin's method, and our own script averages over energy, so counts and shares are approximate.", "A shell's centre is the mean energy of the middle 80% of its filled states, over all its element's atoms, and its marks are the means around their 10% and 90% points. Its count includes its share of the bonds, so a formally empty shell has one too.", "Energies are from the valence-band top, and states are counted down to −17 eV. A shell may have gaps between its marks, so its centre is a mean and needn't be a level. Weight in a distant band can pull a mark far out, and the centre too.", "The shares of the highest filled and the lowest empty state are means over any states that are degenerate with them. Those within 0.3 eV can differ, since a flatter band nearby can outweigh that state.", "The rest of the states lies in shells that aren't named, such as most elements' outer s, or in no orbital, as between the atoms. Most metals' empty p shells aren't projected on, so their neighbours' counts and shares take in part of that weight.", "These states are calculated without spin–orbit coupling, which would split Te 5p.", "The remaining notes are on the crystal's structure and ground state.", "The gap in r²SCAN is typically 20 to 30% too narrow, by our tests."], "values": {"filled_shells": {"Ge 4s": {"electrons_per_atom": 1.2, "centre_eV": -10.03, "lower_mark_eV": -14.1, "upper_mark_eV": -6.7}, "Ge 4p": {"electrons_per_atom": 2.2, "centre_eV": null, "lower_mark_eV": null, "upper_mark_eV": -2.7}, "Te 5s": {"electrons_per_atom": 1.9, "centre_eV": -10.44, "lower_mark_eV": -13.3, "upper_mark_eV": -3.7}, "Te 5p": {"electrons_per_atom": 3.6, "centre_eV": -2.63, "lower_mark_eV": null, "upper_mark_eV": -0.1}, "S 3p": {"electrons_per_atom": 4.7, "centre_eV": -2.32, "lower_mark_eV": -5.2, "upper_mark_eV": -0.7}}, "shares_within_0.3_eV_of_the_valence_band_top_percent": {"Te 5p": 51, "S 3p": 44, "Ge 4p": 1, "Ge 4s": 1, "the rest": 3}, "shares_within_0.3_eV_of_the_conduction_band_bottom_percent": {"Te 5p": 41, "S 3p": 33, "Ge 4p": 6, "Ge 4s": 5, "the rest": 15}, "shares_of_the_highest_filled_state_percent": {"Te 5p": 49, "S 3p": 47, "Ge 4p": 1, "the rest": 2}, "shares_of_the_lowest_empty_state_percent": {"S 3p": 43, "Te 5p": 30, "Ge 4s": 16, "the rest": 12}}, "structure": {"cell": {"a": 7.387, "c": 6.871}, "sites": [["Na", "2a", 0, 0, 0], ["Na", "2c", 0, 0.5, 0.25], ["Ge", "2b", 0, 0, 0.5], ["Te", "2d", 0, 0.5, 0.75], ["S", "8g", 0.1663, 0.1754, 0.6965]], "relaxed_in": "r²SCAN", "starting_structure": "a calculated one from the Alexandria database"}, "ground_state": {"method": "r²SCAN", "program": "our DFT code", "energy_above_hull_meV_per_atom": 65, "magnetic_order": "none"}, "notes_on_the_results": {"notes": ["Part of Ge 4p lies far down, among the s bands, which pull its lower mark down to −12.7 eV, and can pull its centre too, which comes out at −6.33 eV, so neither is given as a value.", "Part of Te 5p lies far down, among the s bands, which pull its lower mark down to −7.0 eV, so that isn't given as a value."]}, "run_times": {"this_property": ["Our DFT code, r²SCAN single point with density of states (8 atoms, 5×5×5 k-mesh, 11×11×11 k-mesh for the density of states): 22 s on 16 vCPUs (Intel Xeon)."]}}